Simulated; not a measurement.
{"formula": "Ba5MgAg4", "space_group": "P4/mmm", "property": "relaxed structure and formation energy", "method": {"name": "r²SCAN", "program": "dft", "known_error": "On alloys and other crystals with few anions or none in our tests, it missed measured formation enthalpies by 0.05 eV per atom and volumes by 1.5% on average. Its competing phases and elements may have used any of our builds. Put on one zero, their energies agreed within 0.13 meV per atom in nine of ten, but about one magnetic run in fifty ended in another state."}, "notes": ["A learned potential took the relaxation's first steps, and DFT finished it. No distortion of lower symmetry was looked for, except any that an order of spins or orbitals brings, so the crystal may be unstable against one.", "The hull is built from a list of measured and predicted phases of these elements, in the same method. Most of those were relaxed by a learned potential and then loosely by DFT, which in a few left the potential's cell as it was.", "In our tests the cohesive energies of 22 transition metals missed by 0.4 eV per atom on average, and a compound carries its elements' errors in proportion.", "The states at the Fermi level are averaged over about 0.1 eV.", "A label such as Ba1 counts that element's sites, in the structure's order.", "The formation energy is relative to bcc Ba, hcp Mg and fcc Ag.", "Our list of phases has no other structure of this formula, so none was compared."], "structure": {"cell": {"a": 4.112, "c": 20.97}, "sites": [["Ba", "1a", 0, 0, 0], ["Ba", "2g", 0, 0, 0.1932], ["Ba", "2g", 0, 0, 0.3853], ["Mg", "1d", 0.5, 0.5, 0.5], ["Ag", "2h", 0.5, 0.5, 0.0966], ["Ag", "2h", 0.5, 0.5, 0.291]], "relaxed_in": "r²SCAN", "before_relaxation": {"source": "a calculated one from the Alexandria database", "space_group": "P4/mmm", "cell": {"a": 4.156, "c": 20.999}, "sites": [["Ba", "1a", 0, 0, 0], ["Ba", "2g", 0, 0, 0.1944], ["Ba", "2g", 0, 0, 0.3877], ["Mg", "1d", 0.5, 0.5, 0.5], ["Ag", "2h", 0.5, 0.5, 0.0971], ["Ag", "2h", 0.5, 0.5, 0.2933]]}}, "values": {"formation_energy_eV_per_atom": -0.186, "energy_above_hull_meV_per_atom": 42, "cohesive_energy_eV_per_atom": 2.52, "band_gap_eV": 0.0, "states_at_fermi_level_per_eV_per_atom": 0.92, "unenhanced_sommerfeld_coefficient_mJ_per_K2_per_mol_of_atoms": 2.18, "density_g_per_cm3": 5.35, "volume_Å3_per_atom": 35.46, "magnetic_order": "none", "dimensions_of_bonding": 3, "is_polar": false, "nearest_neighbours_Å": {"Ba–Ag": 3.52, "Ba–Mg": 3.77}, "neighbours": {"Ba1": "8 Ag at 3.54 Å and 6 Ba (2 at 4.05 and 4 at 4.11 Å)", "Ba2": "8 Ag (4 at 3.54 and 4 at 3.56 Å) and 6 Ba (1 at 4.03, 1 at 4.05 and 4 at 4.11 Å)", "Ba3": "4 Ag at 3.52 Å, 4 Mg at 3.77 Å and 5 Ba (1 at 4.03 and 4 at 4.11 Å)", "Mg": "8 Ba at 3.77 Å", "Ag1": "8 Ba at 3.54 Å", "Ag2": "8 Ba (4 at 3.52 and 4 at 3.56 Å)"}, "lowest_mixture_of_other_formulas": [{"formula": "BaAg", "space_group": "Pnma", "share_of_atoms": 0.8, "formation_energy_eV_per_atom": -0.267, "structure_is_from": "the Materials Project"}, {"formula": "BaMg2", "space_group": "P6_3/mmc", "share_of_atoms": 0.15, "formation_energy_eV_per_atom": -0.097, "structure_is_from": "the Materials Project"}, {"formula": "Ba", "share_of_atoms": 0.05}], "energy_above_that_mixture_meV_per_atom": 42}, "notes_on_the_results": {"notes": ["The relaxed crystal is itself among the listed phases, one from Alexandria.", "No lower state came from starting with parallel or opposed spins."]}, "run_times": {"relaxation_and_ground_state": ["The learned potential PET-MAD, first guess at the structure, which DFT may not use (10 atoms): 13 s on 4 vCPUs (AMD EPYC).", "r²SCAN single point, 9 runs (10 atoms): from 13 s (98 k-points, light settings) to 26 s (32 k-points, spin-polarised) on 4 vCPUs (AMD EPYC), summing to 3.3 min.", "r²SCAN single point, 2 runs (20 atoms, spin-polarised, light settings): 9 s (49 k-points) and 18 s (50 k-points) on 16 vCPUs (AMD EPYC).", "r²SCAN relaxation, 4 runs (10 atoms): from 11 s (128 k-points, 3 steps) to 20 s (128 k-points, spin-polarised, 4 steps) on 16 vCPUs (AMD EPYC), summing to 66 s.", "r²SCAN single point with band energies (10 atoms, 128 k-points, bands at 77 k-points): 13 s on 16 vCPUs (AMD EPYC).", "Together these used 42 vCPU-minutes."]}}